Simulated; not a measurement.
{"formula": "Cs2RbFe(CN)6", "space_group": "P2_1/c", "property": "surface energy and band edges", "of": {"face": "(0 0 1)", "termination": "N (out of CsN), with Cs (out of CsN) at 0.16 Å and C at 1.09 Å beneath it as cut"}, "method": {"name": "r²SCAN on a slab, with HSE06 for the band edges that are marked so", "program": "dft", "known_error": "Magnets with a gap are untested, and on ten faces of other crystals ionisation energies were on average 0.8 eV too low in r²SCAN and 0.4 eV off in HSE06, and up to 1.7 and 1.1 too low."}, "notes": ["The slab was started in the crystal's magnetic order, and no other was tried at the face.", "The band edges are the crystal's own, and leave out the face's states in the gap.", "The moments are sizes, for each element's outermost atoms, however deep those lie. Each is within a sphere whose radius is about 0.4 of its atom's shortest bond, so a change in that bond at the face changes the value by that alone.", "The cut isn't flat, but goes round some atoms.", "The cut breaks 9.3 Cs–N (3.22 to 3.80 Å) and 3.1 Rb–N (2.96 Å) bonds per nm², for the two new faces together.", "The slab's atoms weren't shaken in DFT, so any distortion that orders the orbitals at the face may have been missed. In our tests with a U on six faces whose ions have a choice of orbitals, shaking lowered two surface energies, by 12 and 23%.", "The slab is bare and stoichiometric. A learned potential (PET-OMat) chose its cut and starting positions, from which r²SCAN relaxed it, with its middle held. A reconstruction may have been missed.", "The remaining notes are on the crystal's structure and ground state.", "r²SCAN can choose the wrong magnetic order, or give one to a crystal that really has none."], "caution": "The crystal's structure or ground state is in some doubt; see the notes after the results.", "structure": {"cell": {"a": 7.829, "b": 8.257, "c": 13.516, "beta": 123.98}, "sites": [["Cs", "4e", 0.2185, 0.0758, 0.743], ["Rb", "2a", 0, 0, 0], ["Fe", "2d", 0.5, 0, 0.5], ["C", "4e", 0.2646, 0.1184, 0.4688], ["C", "4e", 0.3322, 0.6915, 0.9496], ["C", "4e", 0.4227, 0.0269, 0.3395], ["N", "4e", 0.1183, 0.1884, 0.4473], ["N", "4e", 0.228, 0.6937, 0.4187], ["N", "4e", 0.377, 0.0479, 0.2423]], "relaxed_in": "r²SCAN", "starting_structure": "a calculated one from the Materials Project", "slab": {"atoms": 64, "thickness_A": 22.4, "surface_cell": {"a": 7.83, "b": 8.26, "gamma": 90.0}}}, "values": {"surface_energy_J_per_m2": 0.19, "ionisation_energy_eV": 5.7, "electron_affinity_eV": 4.76, "ionisation_energy_hse06_eV": 6.85, "electron_affinity_hse06_eV": 3.73, "gap_at_face_eV": 0.76, "filled_surface_states_above_valence_top_eV": 0.18, "tensile_surface_stress_averaged_over_directions_N_per_m": -0.1, "outer_atoms_move_out_from_slab_middle_A": {"N": 0.01}, "moment_within_spheres_of_topmost_atoms_μB": {"Fe": 0.87}, "their_moment_within_spheres_in_the_crystal_μB": {"Fe": 0.87}}, "ground_state": {"method": "r²SCAN", "program": "dft", "energy_above_hull_meV_per_atom": 94, "magnetic_order": "ferromagnetic", "kind_of_order_is_decided_in_this_method": false}, "notes_on_the_results": {"notes": ["The remaining notes are on the crystal's structure and ground state.", "The magnetic order is undecided, since the lowest states are too close to rank with confidence. The spins lie 7.8 Å or more apart and hardly couple, so they would be paramagnetic at all but the lowest temperatures.", "The gap depends on the order: in r²SCAN and on the same k-points, another state, with opposed spins and no net moment, has a gap that is 0.05 eV wider.", "Without a U, the gap in r²SCAN of a compound with moments on an open d shell can be several times too narrow."]}, "run_times": {"this_property": ["The learned potential PET-OMat, first guess at the structure, which DFT may not use (32 atoms): 14 s on 4 vCPUs (AMD EPYC).", "The learned potential PET-OMat, screening and relaxations of candidate slabs, 3 runs (at most 96 atoms): from 2.5 min (1 face) to 11 min (12 faces) on 16 vCPUs, summing to 16 min.", "r²SCAN relaxation in a fixed cell, 6 runs (spin-polarised, cell with vacuum): from 79 s (32 atoms, 9 k-points, 5 steps) to 5.5 min (64 atoms, 6 k-points, 9 steps) on 16 vCPUs, summing to 20 min.", "r²SCAN single point, 12 runs (spin-polarised): from 24 s (32 atoms, 60 k-points) to 11 min (96 atoms, 12 k-points, cell with vacuum) on 16 vCPUs, summing to 28 min.", "r²SCAN single point with band energies, 5 runs (spin-polarised): from 10 s (32 atoms, 12 k-points, bands at 1 k-point) to 23 min (96 atoms, 12 k-points, bands at 17 k-points, cell with vacuum) on 16 vCPUs, summing to 42 min.", "HSE06 single point with band energies (32 atoms, 12 k-points, bands at 3 k-points, spin-polarised): 84 s on 32 vCPUs (Intel Xeon).", "HSE06 single point, 3 runs (spin-polarised, cell with vacuum): from 2.5 min (32 atoms, 6 k-points) to 8.0 min (64 atoms, 6 k-points) on 16 vCPUs (AMD EPYC), summing to 15 min.", "Together these used 33 vCPU-hours.", "These runs were for 3 cuts of its faces together."]}}